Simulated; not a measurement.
{"formula": "Cs2K3TlF6", "space_group": "C2/m", "property": "spin–orbit splittings at the band edges", "method": {"name": "r²SCAN with spin–orbit coupling", "program": "dft", "known_error": "In our tests on 11 semiconductors with no atom heavier than tellurium, r²SCAN's split-off energies were typically 5% under the measured ones (in Carrier and Wei, arXiv:cond-mat/0403409), while its gaps are usually too narrow, and its spin splittings have had only one test against measurement (Sakano et al., arXiv:1205.3005)."}, "notes": ["The bands, and so the gap, were made self-consistent with spin–orbit coupling, with no atom moved.", "The crystal has an inversion, which with time reversal keeps every level twofold, so no band's spins are split.", "Coordinates of k are in the reciprocal axes of the conventional cell.", "The remaining notes are on the crystal's structure and ground state.", "Without spin–orbit coupling, the gap in r²SCAN of a halide of Tl or Pb is typically about 10% too narrow.", "With spin–orbit coupling a gap in r²SCAN is usually too narrow, so it needn't be nearer the real one than the gap without."], "values": {"r²SCAN_gap_without_the_coupling_eV": 4.6, "r²SCAN_gap_with_the_coupling_eV": 4.31, "valence_top_at": "near k = (0.17, 0.5, −0.5)", "conduction_bottom_at": "zone-boundary point k = (0.5, 0.5, 0)", "valence_spin_splitting_meV": 0, "valence_spin_splitting_coefficient_α_eV_Å": 0, "conduction_spin_splitting_meV": 0, "conduction_spin_splitting_coefficient_α_eV_Å": 0}, "structure": {"cell": {"a": 17.279, "b": 3.938, "c": 7.952, "beta": 103.54}, "sites": [["Cs", "4i", 0.3335, 0, 0.1704], ["K", "2a", 0, 0, 0], ["K", "4i", 0.3357, 0, 0.6655], ["Tl", "2c", 0, 0, 0.5], ["F", "4i", 0.1576, 0, 0.1017], ["F", "4i", 0.1675, 0, 0.5602], ["F", "4i", 0.4939, 0, 0.7529]], "relaxed_in": "r²SCAN", "starting_structure": "a calculated one from the Alexandria database"}, "ground_state": {"method": "r²SCAN", "program": "dft", "energy_above_hull_meV_per_atom": 31, "magnetic_order": "none"}, "notes_on_the_results": {"notes": ["Without the coupling, the conduction edge at the zone-boundary point k = (0.5, 0.5, 0) has three levels within 1.78 eV. With it, the second pair of levels there lies 1.26 eV higher than the first, and the third 2.07 eV higher. The closest fit to one threefold level has a split-off energy of 956 meV. That doesn't count as a value, since levels so far apart may be unrelated, and fit by chance.", "Without the coupling, the valence edge isn't a threefold level that lies clear of the other bands, so it gets no split-off energy."]}, "run_times": {"this_property": ["r²SCAN+SOC single point with band energies (12 atoms, 36 k-points, with a search for the band edges over many further k-points): 15 s on 16 vCPUs (Intel Xeon)."]}}